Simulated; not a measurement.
{"formula": "Ba2Pd3ZnSn4", "space_group": "P-4m2", "property": "plasma frequency and Fermi velocity", "method": {"name": "r²SCAN", "program": "The DFT code and BoltzTraP2 26.3.1", "known_error": "In our tests on 28 metals, its plasma frequencies missed the measured ones by 13% in the median and were mostly too high, most of all in the magnets Fe and FeSn, at 1.7 and 2.6 times the measured."}, "notes": ["BoltzTraP2 interpolated the bands from 1365 irreducible k-points. The sums over the Fermi surface are at 300 K, without spin–orbit coupling. The plasma frequency is Drude's, unscreened. All electrons are taken to have one mean free path λ, which isn't calculated. Correlations that make electrons heavier are left out."], "structure": {"cell": {"a": 4.73, "c": 11.019}, "sites": [["Ba", "2g", 0, 0.5, 0.2458], ["Pd", "1a", 0, 0, 0], ["Pd", "2g", 0, 0.5, 0.6246], ["Zn", "1b", 0.5, 0.5, 0], ["Sn", "1c", 0.5, 0.5, 0.5], ["Sn", "1d", 0, 0, 0.5], ["Sn", "2g", 0, 0.5, 0.8734]], "relaxed_in": "r²SCAN", "starting_structure": "a calculated one from the Alexandria database"}, "values": {"plasma_frequency_eV": 4.38, "rms_fermi_velocity_1e5_m_per_s": 6.16, "resistivity_times_mean_free_path_1e-16_ohm_m2": 16.4, "lowest_plasma_frequency_eV": 3.1, "highest_plasma_frequency_eV": 4.9, "resistivity_times_mean_free_path_along_best_axis_1e-16_ohm_m2": 13.2, "resistivity_times_mean_free_path_along_worst_axis_1e-16_ohm_m2": 32.1}, "ground_state": {"method": "r²SCAN", "program": "dft", "energy_above_hull_meV_per_atom": 40, "magnetic_order": "none"}, "notes_on_the_results": {"notes": ["The plasma frequency is 4.90 eV in the ab plane and 3.10 along c, with a root mean square of 4.38. On their own k-mesh, these sums have 0.48 states per eV and atom at the Fermi level.", "The resistivity times λ is 13.2 × 10⁻¹⁶ Ω m² in the ab plane and 32.1 along c, with a harmonic mean of 16.4."]}, "run_times": {"this_property": ["r²SCAN single point with band energies (10 atoms, 196 k-points, bands at 40 k-points): 25 s on 4 vCPUs (AMD EPYC).", "r²SCAN single point with band energies, 8 runs (10 atoms, 196 k-points): from 14 s (bands at 92 k-points) to 77 s (bands at 1,365 k-points) on 16 vCPUs (AMD EPYC), summing to 5.4 min.", "BoltzTraP2, band interpolation and Boltzmann transport, 5 runs (10 atoms, 7 bands): from 4 s (40 irreducible k-points) to 18 s (1,365 irreducible k-points) on 4 vCPUs (AMD EPYC), summing to 40 s.", "Together these used 91 vCPU-minutes."]}}